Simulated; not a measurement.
{"formula": "TiPd4Pt3", "space_group": "Immm", "property": "relaxed structure and formation energy", "method": {"name": "r²SCAN", "program": "our DFT code", "known_error": "On alloys and other crystals with few anions or none in our tests, it missed measured formation enthalpies by 0.05 eV per atom and volumes by 1.5% on average. Its competing phases and elements may have used one too. Put on one zero, their energies agreed within 0.13 meV per atom in nine of ten, but about one magnetic run in fifty ended in another state."}, "notes": ["A learned potential took the relaxation's first steps, and DFT finished it. No distortion of lower symmetry was looked for, except any that an order of spins or orbitals brings, so the crystal may be unstable against one.", "The values with spin–orbit coupling rest on a further run, with no atom moved. All the others leave it out. In our tests on six compounds, our DFT code and VASP differed by 0.01 eV per atom on average in the coupling's effect on the formation energy.", "The hull is built from a list of measured and predicted phases of these elements, in the same method. Most of those were relaxed by a learned potential and then loosely by DFT, which in a few left the potential's cell as it was.", "In our tests the cohesive energies of 22 transition metals missed by 0.4 eV per atom on average, and a compound carries its elements' errors in proportion.", "The states at the Fermi level are averaged over about 0.1 eV.", "A label such as Pd1 counts that element's sites, in the structure's order.", "The formation energy is relative to ω-Ti (lower in r²SCAN than its usual form), fcc Pd (ferromagnetic in r²SCAN, unlike the real metal; the moments lower that metal by about 10 meV per Pd atom) and fcc Pt.", "Our list of phases has no other structure of this formula, so none was compared."], "values": {"formation_energy_eV_per_atom": -0.484, "energy_above_hull_meV_per_atom": 0, "cohesive_energy_eV_per_atom": 5.25, "band_gap_eV": 0.0, "states_at_fermi_level_per_eV_per_atom": 0.74, "unenhanced_sommerfeld_coefficient_mJ_per_K2_per_mol_of_atoms": 1.73, "density_g_per_cm3": 14.66, "volume_Å3_per_atom": 14.99, "magnetic_order": "none", "formation_energy_with_spin_orbit_eV_per_atom": -0.473, "band_gap_with_spin_orbit_eV": 0.0, "states_at_fermi_level_with_spin_orbit_per_eV_per_atom": 0.75, "dimensions_of_bonding": 3, "is_polar": false, "nearest_neighbours_Å": {"Pt–Pt": 2.7, "Ti–Pd": 2.72, "Ti–Pt": 2.72, "Pd–Pd": 2.77}, "neighbours": {"Ti": "8 Pt (4 at 2.72 and 4 at 2.77 Å) and 4 Pd at 2.72 Å [cuboctahedron]", "Pd1": "8 Pd (4 at 2.77, 2 at 2.78 and 2 at 2.82 Å) and 4 Pt (2 at 2.78 and 2 at 2.85 Å) [cuboctahedron]", "Pd2": "2 Ti at 2.72 Å, 6 Pt (2 at 2.74 and 4 at 2.77 Å) and 4 Pd (2 at 2.78 and 2 at 2.82 Å) [cuboctahedron]", "Pt1": "4 Pt at 2.70 Å, 4 Pd at 2.74 Å and 4 Ti at 2.77 Å [cuboctahedron]", "Pt2": "2 Pt at 2.70 Å, 2 Ti at 2.72 Å and 8 Pd (4 at 2.77, 2 at 2.78 and 2 at 2.85 Å) [cuboctahedron]"}, "shortest_distances_of_other_pairs_Å": {"Ti–Ti": 3.9}, "lowest_mixture_of_other_formulas": [{"formula": "TiPd2Pt3", "space_group": "Cmmm", "share_of_atoms": 0.75, "formation_energy_eV_per_atom": -0.629, "structure_is_by_analogy": true}, {"formula": "Pd", "share_of_atoms": 0.25}], "energy_above_that_mixture_meV_per_atom": -12}, "structure": {"cell": {"a": 3.902, "b": 3.943, "c": 15.586}, "sites": [["Ti", "2a", 0, 0, 0], ["Pd", "4i", 0, 0, 0.2525], ["Pd", "4j", 0.5, 0, 0.122], ["Pt", "2c", 0.5, 0.5, 0], ["Pt", "4j", 0.5, 0, 0.3798]], "relaxed_in": "r²SCAN", "before_relaxation": {"source": "a guess, made by putting other elements into another crystal's structure, and relaxing or resizing it with learned potentials", "space_group": "Immm", "cell": {"a": 3.919, "b": 3.948, "c": 15.568}, "sites": [["Ti", "2a", 0, 0, 0], ["Pd", "4i", 0, 0, 0.2534], ["Pd", "4j", 0.5, 0, 0.1216], ["Pt", "2c", 0.5, 0.5, 0], ["Pt", "4j", 0.5, 0, 0.379]]}}, "notes_on_the_results": {"notes": ["The relaxed crystal is itself among the listed phases, one built by analogy with a form of VPd₄Pt₃.", "No lower state came from starting with parallel or opposed spins."]}, "run_times": {"relaxation_and_ground_state": ["The learned potential PET-MAD, first guess at the structure, which DFT may not use (8 atoms): 14 s on 4 vCPUs (AMD EPYC).", "Our DFT code, r²SCAN single point, 11 runs (8 atoms): from 10 s (243 k-points, light settings) to 27 s (800 k-points) on 4 vCPUs (AMD EPYC), summing to 3.2 min.", "Our DFT code, r²SCAN single point, 2 runs (16 atoms, spin-polarised, light settings): 18 s (160 k-points) and 25 s (200 k-points) on 16 vCPUs (AMD EPYC).", "Our DFT code, r²SCAN relaxation, 2 runs (8 atoms, 5 steps): 11 s (320 k-points) and 17 s (800 k-points) on 16 vCPUs (AMD EPYC).", "Our DFT code, r²SCAN single point with band energies (8 atoms, 392 k-points, bands at 296 k-points): 16 s on 16 vCPUs (AMD EPYC).", "Our DFT code, r²SCAN single point with density of states (8 atoms, 144 k-points, 1,152-point k-mesh for the density of states): 21 s on 4 vCPUs (AMD EPYC).", "Our DFT code, r²SCAN+SOC single point with density of states (8 atoms, 144 k-points, 1,152-point k-mesh for the density of states): 26 s on 16 vCPUs (AMD EPYC).", "Together these used 45 vCPU-minutes."]}}